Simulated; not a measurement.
{"formula": "Rb2SrMnI6", "space_group": "R-3", "property": "magnetic ground state among collinear orders", "method": {"name": "r²SCAN+U+rVV10 (U = 1.7 eV on Mn)", "program": "dft", "known_error": "On oxides and halides with a U in our tests, it told rightly whether a magnet has a net moment or is an antiferromagnet in 158 of 184, missed measured ordered moments by 0.3 μB on average, and gave an order to 10 of 11 that really have none. Its competing phases and elements may have used any of our builds. Put on one zero, their energies agreed within 0.13 meV per atom in nine of ten, but about one magnetic run in fifty ended in another state."}, "notes": ["The moments are spins alone, and a site's is that within a sphere whose radius is about 0.4 of its atom's shortest bond.", "The values with spin–orbit coupling rest on a further run, with no atom moved and the spins started along c. All the others leave it out.", "In our tests on five chlorides and bromides, the gap in r²SCAN with a U was up to 1.5 eV too narrow.", "With spin–orbit coupling a gap in r²SCAN+U+rVV10 is usually too narrow, so it needn't be nearer the real one than the gap without."], "caution": "Some of these results are doubtful; see the notes after them.", "values": {"magnetic_order": "antiferromagnetic", "kind_of_order_is_decided_in_this_method": true, "net_moment_μB_per_formula_unit": 0.0, "site_moments_μB": {"Mn": [4.63, -4.63]}, "with_spin_orbit": {"sizes_of_spin_moments_μB": {"Mn": 4.63}}, "without_it_on_the_same_k_points": {"sizes_of_spin_moments_μB": {"Mn": 4.63}}, "list_of_orders": [{"order": "the ground state's order (spins opposed in all of the Mn–Mn pairs at 8.33 Å)", "energy_meV_per_magnetic_atom": -1.3}, {"order": "spins opposed in 1/3 of the Mn–Mn pairs at 8.33 Å", "energy_meV_per_magnetic_atom": -0.9}, {"order": "spins opposed in 2/3 of the Mn–Mn pairs at 8.33 Å", "energy_meV_per_magnetic_atom": -0.5}, {"order": "parallel spins", "energy_meV_per_magnetic_atom": 0}]}, "structure": {"cell": {"a": 8.592, "c": 20.07}, "sites": [["Rb", "6c", 0, 0, 0.2634], ["Sr", "3a", 0, 0, 0], ["Mn", "3b", 0, 0, 0.5], ["I", "18f", 0.0232, 0.4316, 0.2483]], "relaxed_in": "r²SCAN+U+rVV10 (U = 1.7 eV on Mn)", "starting_structure": "a calculated one from the Alexandria database"}, "ground_state": {"method": "r²SCAN+U+rVV10", "program": "dft", "energy_above_hull_meV_per_atom": 43}, "notes_on_the_results": {"notes": ["By their coarse meshes of k-points, the list's energies can be several meV off.", "Spins are opposed in all of the Mn–Mn pairs at 8.33 Å and in none at 8.59 Å. The spins form alternating (001) layers, 6.7 Å apart. With its spins parallel, the net moment is 5.00 μB per formula unit, which counts the spin outside the spheres too. The spins lie 8.3 Å or more apart and hardly couple, so they would be paramagnetic at all but the lowest temperatures.", "This is the lowest state found from four collinear starts. The list's distances and energies, per Mn, are from rougher runs with fewer k-points, on the structure relaxed from parallel spins. With the full k-points, and relaxed only where that promised a gain, this state lies 0.8 meV per Mn below parallel spins. Relaxing this order promised next to no gain, so its structure is the one to which the parallel start relaxed.", "The ground state's band edges weren't searched for again with spin–orbit coupling, so its gap with that may be too wide."]}}